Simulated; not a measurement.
{"formula": "CaPt5B2", "space_group": "Immm", "property": "optical response and colour of a metal", "method": {"name": "r²SCAN", "program": "dft", "known_error": "In our tests on 21 metals, its reflectance near 633 nm missed the measured one by 4 percentage points in the median, but by 19 to 28 in copper, TiN and AuAl₂, and in an earlier test by 38 in VN."}, "notes": ["The spectrum is that of independent particles, without local fields or spin–orbit coupling. The free electrons' damping isn't calculated, but taken as 0.1 eV. The transitions between bands are smeared by 0.1 eV, and their lifetimes, which would smooth peaks and dips, are left out.", "A reflectance is a flat surface's at normal incidence, and the colour is that of its mirror reflection in daylight. They and ε are means over polarisations. The film is free-standing and has that mean ε, and the sunlight is AM1.5G. The sphere is far smaller than the wavelength, and a value for a range is a mean over photon energy.", "The lowest plasmon is taken as the first energy at which ε₁ rises through zero with an ε₂ under 2, or under 5 if that zero is sharp. The strongest peak of energy loss can lie far higher. Over 8 eV ε₁ often grazes zero, so the plasmon can be many eV wide, and another zero could have counted. Its energy hasn't been tested against measurement."], "structure": {"cell": {"a": 3.987, "b": 6.42, "c": 9.145}, "sites": [["Ca", "2a", 0, 0, 0], ["Pt", "2d", 0.5, 0, 0.5], ["Pt", "8l", 0, 0.2128, 0.3453], ["B", "4j", 0.5, 0, 0.2623]], "relaxed_in": "r²SCAN", "starting_structure": "a calculated one from the Alexandria database"}, "values": {"unscreened_plasma_energy_of_free_electrons_eV": 4.71, "least_unscreened_plasma_energy_over_polarisations_eV": 4.06, "polarisation_of_plasmon_and_onset": "along b", "lowest_plasmon_eV": 14.78, "interband_onset_eV": null, "reflectance_percent": {"450 nm": 55, "550 nm": 58, "633 nm": 60, "650 nm": 60}, "permittivity_at_633_nm": {"ε1": -1.8, "ε2": 29}, "interband_ε2": {"0.5 eV": 29, "0.75 eV": 29, "1 eV": 23, "1.25 eV": 23, "1.5 eV": 26, "2 eV": 27, "3 eV": 15, "5 eV": 6.3}, "plasmonic_quality_−ε1/ε2_at_633_nm": 0.06, "colour_CIELAB": {"L*": 81, "a*": 1, "b*": 2, "C*": 2}, "sunlight_absorbed_by_an_opaque_piece_percent": 42, "daylight_through_a_10_nm_film_percent": 19, "width_of_hyperbolic_range_eV": 0.0, "absorption_of_a_small_sphere_in_water_um2_per_um3": {"400 to 700 nm": 14, "700 to 1350 nm": 4.7}, "mean_interband_ε2_from_800_to_2500_nm": 26}, "ground_state": {"method": "r²SCAN", "program": "dft", "energy_above_hull_meV_per_atom": 102, "magnetic_order": "none"}, "notes_on_the_results": {"notes": ["The free electrons' plasma energy is 4.71 eV (4.6 along a, 5.4 along b and 4.1 along c). The plasmon is given for light polarised along b, where the crystal conducts best. That polarisation's ε₁ first rises through zero at 1.19 eV, but with an ε₂ of 27 that is too damped to count as a plasmon. The lowest zero that is sharp, or has little loss, is the plasmon at 14.78 eV.", "Up to 8 eV, the mean ε₂ of the transitions between bands has a local peak of 32 at 1.8 eV. For light polarised along b, the ε₂ of the transitions between bands is already over 1 at 0.3 eV, the lowest energy that is looked at, so no onset is given. A clear window, in which it stays under 1 just above the plasmon, is looked for only where the plasmon lies under 5 eV.", "At 633 nm, by axis, ε is −0.63 + 27i along a, −5.2 + 34i along b and 0.56 + 25i along c. Depending on the polarisation, it reflects 59% along a, 65% along b and 57% along c, a contrast of 8 points.", "The absorption of a small sphere of it in water has no strong, clear peak between 0.5 and 5 eV, but rises to 72 μm² per μm³ by 5 eV. The sphere's plasmon needs ε₁ near −3.5 and a small ε₂.", "From 5.19 eV to 5.69 eV, ε₁ is negative for one polarisation and positive for another, and that is the widest of several such stretches. But to count as hyperbolic it has to be larger in size than ε₂ in both, and no such range is 0.05 eV wide. Within that stretch it comes nearest at 5.56 eV, where ε is −0.35 + 5.2i along a, −0.27 + 4.7i along b and 0.34 + 5.6i along c."]}, "run_times": {"this_property": ["r²SCAN single point with independent-particle optics (8 atoms, 540 k-points, 270-point k-mesh for the optics, 121 bands, k·p interpolation between the k-points): 80 s on 4 vCPUs (AMD EPYC)."]}}